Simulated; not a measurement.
{"formula": "Mg3MnS4", "space_group": "P2/c", "property": "refractive index and optical absorption", "method": {"name": "r²SCAN by independent particles, moved to HSE06's gap, without excitons, local fields, phonons or spin–orbit coupling", "program": "dft", "known_error": "We have no test on magnets, and in our tests on 54 other crystals with direct gaps over 1.2 eV, it missed the refractive index measured below the gap by 3% on average."}, "notes": ["In a magnet one shift for all transitions is crude, and those within an ion's own shell, which colour many such crystals, are missing.", "The onsets share the error of HSE06's gap. In our tests on eight chalcogenides of divalent manganese, HSE06 missed the measured gap by 0.3 eV on average, and was about 1 eV too narrow in the one oxide.", "The remaining notes are on the crystal's structure and ground state.", "r²SCAN can choose the wrong magnetic order, or give one to a crystal that really has none."], "caution": "The crystal's structure or ground state is in some doubt; see the notes after the results.", "structure": {"cell": {"a": 6.371, "b": 7.359, "c": 6.372, "beta": 109.46}, "sites": [["Mg", "2e", 0, 0.1249, 0.25], ["Mg", "2e", 0, 0.6254, 0.25], ["Mg", "2f", 0.5, 0.3746, 0.25], ["Mn", "2f", 0.5, 0.8741, 0.25], ["S", "4g", 0.2502, 0.3751, 0.4999], ["S", "4g", 0.2503, 0.1247, 0.0001]], "relaxed_in": "r²SCAN", "starting_structure": "a calculated one from the Alexandria database"}, "values": {"refractive_index_at_long_wavelengths": 2.3, "electronic_permittivity": 5.27, "refractive_index_at_589_nm": 2.38, "birefringence_at_long_wavelengths": 0.004, "birefringence_at_589_nm": 0.005, "abbe_number": 22, "onset_of_direct_absorption_at_1_per_μm_eV": 3.75, "onset_above_band_gap_eV": 0.29, "onset_of_direct_absorption_at_10_per_μm_eV": 4.58, "direct_absorption_at_589_nm_per_μm": 0, "efficiency_of_an_ideal_solar_cell_0.5_μm_thick_by_direct_absorption_percent": 0.5}, "ground_state": {"method": "r²SCAN", "program": "dft", "energy_above_hull_meV_per_atom": 19, "magnetic_order": "antiferromagnetic"}, "notes_on_the_results": {"notes": ["Every transition is moved up by 0.84 eV, which makes the least direct gap 3.63 eV, as in HSE06. The band gap in HSE06 is 3.46 eV, and without phonons nothing is absorbed between the two.", "The transition across r²SCAN's least direct gap is forbidden or nearly so: its Kane energy 2|p|²/m is under 0.01 eV. The first transition at that point whose mean Kane energy is 1 eV or more lies 2.13 eV higher.", "Some polarisation reaches 1 per μm at 3.72 eV, and at 3.80 eV all of them do, a spread of 0.08 eV. The first polarisation lies along b and the last at 5° from c, 90° apart.", "Up to 11 eV, the mean ε₂, smoothed, has peaks of 0.89 at 4.0 eV, 11 at 7.7 eV and 9.1 at 8.8 eV.", "The remaining notes are on the crystal's structure and ground state.", "Without a U, the gap in r²SCAN of a compound with moments on an open d shell can be several times too narrow."]}, "run_times": {"this_property": ["HSE06 single point with band energies (32 atoms, 18 k-points, bands at 6 k-points, spin-polarised): 75 s on 32 vCPUs (AMD EPYC).", "r²SCAN single point with independent-particle optics, 2 runs (32 atoms, 64 k-points, spin-polarised): 46 s (1 k-point for the optics, 75 empty bands) and 57 min (132 empty bands) on 16 vCPUs (AMD EPYC).", "Together these used 16 vCPU-hours."]}}